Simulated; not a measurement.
{"formula": "PbZrO3", "space_group": "Amm2", "property": "surface energy and band edges", "of": {"face": "(1 1 1)", "terminations": ["Zr, with O at 0.16 Å beneath it as cut", "Pb, with O at 1.15 Å beneath it as cut"]}, "method": {"name": "r²SCAN on a slab", "program": "dft"}, "notes": ["The slab's two sides differ, so its energy and stress are their means, and any pair of numbers is in the order of the terminations.", "The slab is bare and stoichiometric. A learned potential (PET-OMat) chose its cut.", "The values leave out spin–orbit coupling.", "The remaining notes are on the crystal's structure and ground state.", "A real form can lie above another if it is made at high pressure or temperature. DFT can also misrank two forms, as r²SCAN puts rutile above anatase, and hcp Co above bcc.", "The gap in r²SCAN is typically 20 to 30% too narrow, by our tests.", "With spin–orbit coupling a gap in r²SCAN is usually too narrow, so it needn't be nearer the real one than the gap without."], "caution": "Some of these results are doubtful; see the notes after them.", "structure": {"cell": {"a": 4.134, "b": 5.894, "c": 6.024}, "sites": [["Pb", "2a", 0, 0, 0], ["Zr", "2b", 0.5, 0, 0.4408], ["O", "2a", 0, 0, 0.389], ["O", "4e", 0.5, 0.2342, 0.1516]], "relaxed_in": "r²SCAN", "starting_structure": "a calculated one from the Materials Project", "slab": {"atoms": 35, "thickness_A": 20.7, "surface_cell": {"a": 4.21, "b": 5.9, "gamma": 89.1}}}, "values": {"mean_surface_energy_J_per_m2": null, "ionisation_energy_eV": null, "electron_affinity_eV": null}, "ground_state": {"method": "r²SCAN", "program": "dft", "energy_above_hull_meV_per_atom": 41, "magnetic_order": "none"}, "notes_on_the_results": {"notes": ["As cut, the slab has an electric field inside, from a polar cut or from charge that passes between its sides, and it wasn't relaxed. Another termination of this face needn't have one. Such a field tilts a slab's levels, and makes its energy depend on its thickness. So its figures are unreliable, and none is given as a value.", "The cut breaks 8.0 Pb–O (2.65 Å) and 8.0 Zr–O (2.02 to 2.09 Å) bonds per nm², for the two new faces together.", "The remaining notes are on the crystal's structure and ground state.", "Another structure of this formula, a measured one (COD 2003071) in space group Pbam, lies 8 meV per atom below the crystal."], "on_the_method": {"known_error": "None applies, since it gives no value."}}, "run_times": {"this_property": ["The learned potential PET-OMat, first guess at the structure, which DFT may not use (5 atoms): 10 s on 4 vCPUs (AMD EPYC).", "The learned potential PET-OMat, screening and relaxations of candidate slabs, 4 runs (at most 128 atoms): from 64 s (1 face) to 3.2 min (12 faces) on 16 vCPUs, summing to 7.0 min.", "r²SCAN single point, 17 runs: from 3 s (5 atoms, 150 k-points) to 98 s (10 atoms, 1,456 k-points) on 4 vCPUs, summing to 9.2 min.", "r²SCAN single point, 7 runs: from 28 s (35 atoms, 20 k-points, cell with vacuum) to 3.6 min (70 atoms, 70 k-points, cell with vacuum) on 16 vCPUs, summing to 9.8 min.", "r²SCAN single point (60 atoms, 91 k-points, cell with vacuum): 7 s on one H100 GPU.", "r²SCAN relaxation in a fixed cell, 2 runs (16 k-points, cell with vacuum): 33 s (20 atoms, 7 steps) and 41 s (30 atoms, 8 steps) on 4 vCPUs.", "r²SCAN relaxation in a fixed cell, 4 runs (cell with vacuum): from 19 s (25 atoms, 12 k-points, 6 steps) to 50 s (60 atoms, 8 k-points, 10 steps) on 16 vCPUs, summing to 2.0 min.", "r²SCAN single point with band energies, 3 runs (cell with vacuum): from 18 s (30 atoms, 25 k-points, bands at 34 k-points) to 90 s (60 atoms, 15 k-points, bands at 35 k-points) on 16 vCPUs (AMD EPYC), summing to 2.4 min.", "r²SCAN single point with band energies, 2 runs (5 atoms, bands at 1 k-point): 5 s (105 k-points) and 5 s (5×5×5 k-mesh) on 4 vCPUs (AMD EPYC).", "HSE06 single point with band energies (5 atoms, 105 k-points, bands at 5 k-points): 9 s on 16 vCPUs (Intel Xeon).", "HSE06 single point, 3 runs (cell with vacuum): from 56 s (20 atoms, 9 k-points) to 6.4 min (40 atoms, 6 k-points) on 16 vCPUs (AMD EPYC), summing to 9.0 min.", "Together these used 8.8 vCPU-hours and 7 s of an H100.", "These runs were for 6 cuts of its faces together."]}}